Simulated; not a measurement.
{"formula": "Co2ZnAl", "space_group": "P4/mmm", "property": "magnetic ordering temperature, exchange couplings and magnons", "method": {"name": "r²SCAN linear response, with a classical Monte Carlo", "program": "The DFT code and UppASD 6.0.2"}, "notes": ["The spins are turned slightly, with all the electrons free to relax, and the energy is mapped on E = −Σ J e·e over pairs of unit vectors, so a positive J favours parallel spins.", "The response is on a k-mesh of 1,000 points, with 92 empty bands and a smearing of 0.1 eV.", "The Curie–Weiss temperature is much rougher than an ordering temperature, and can have the wrong sign where couplings compete.", "A coupling's neighbours are the number of such pairs that an atom of its first site has, on average.", "The remaining notes are on the crystal's structure and ground state.", "r²SCAN puts the magnetic metals Cr, Fe and Co too low in energy beside many of their compounds, so one that has been made can seem unstable, most of all where that element is among its competing phases.", "r²SCAN can give a metal moments that are too large, or that the real one lacks, and can choose the wrong order."], "caution": "Some of these results are doubtful; see the notes after them.", "values": {"neel_temperature_K": 173, "mean_field_temperature_K": 249, "curie_weiss_temperature_K": -519, "model_keeps_the_order": true, "magnon_bandwidth_meV": 463, "fastest_magnon_speed_km_per_s": 150, "slowest_magnon_speed_km_per_s": 45, "mean_spins_with_what_they_induce_μB": {"Co": 0.89}, "chief_couplings": [{"pair": "Co–Co", "distance_Å": 2.81, "neighbours": 2, "spins": "opposed", "J_meV": -18.3}, {"pair": "Co–Co", "distance_Å": 2.88, "neighbours": 2, "spins": "parallel", "J_meV": 14.4}, {"pair": "Co–Co", "distance_Å": 2.88, "neighbours": 2, "spins": "opposed", "J_meV": -10.6}, {"pair": "Co–Co", "distance_Å": 4.02, "neighbours": 8, "spins": "half opposed", "J_meV": -4.5}, {"pair": "Co–Co", "distance_Å": 4.07, "neighbours": 4, "spins": "opposed", "J_meV": -5.4}, {"pair": "Co–Co", "distance_Å": 5.62, "neighbours": 2, "spins": "parallel", "J_meV": -10.7}, {"pair": "Co–Co", "distance_Å": 5.76, "neighbours": 2, "spins": "parallel", "J_meV": -9.2}, {"pair": "Co–Co", "distance_Å": 5.76, "neighbours": 2, "spins": "parallel", "J_meV": 4.7}]}, "structure": {"cell": {"a": 4.069, "c": 2.808}, "sites": [["Co", "2e", 0, 0.5, 0.5], ["Zn", "1a", 0, 0, 0], ["Al", "1c", 0.5, 0.5, 0]], "relaxed_in": "r²SCAN", "starting_structure": "a calculated one from the Alexandria database"}, "ground_state": {"method": "r²SCAN", "program": "dft", "energy_above_hull_meV_per_atom": 102, "magnetic_order": "antiferromagnetic"}, "notes_on_the_results": {"notes": ["In this calculation it is a metal.", "All of one atom's couplings add up to: Co +115 meV. In such a sum each counts as positive where it favours this order. The model fades them out between 7 and 14 Å, and each sum is of the faded ones, though the chief couplings are given whole. Couplings that aren't listed change these sums markedly. Pairs that the crystal's symmetry relates have different couplings in this order, which no Heisenberg model on a rigid lattice would give. One cause may be that the order strains the cell, so that the pairs' lengths differ from those listed by up to 0.15 Å. The couplings are therefore averaged for all but the magnons, and then add up to: Co +64.5 meV. In the model, parallel spins lie 99 meV per spin above this order, with the structure held.", "In the model this order is stable against every small turn, so no spiral, canting or other order lies lower.", "Moments this small change their size as they turn, which the model leaves out, so the temperatures may be wrong by a factor of two or more. Couplings that oppose this order cancel 51% of those that favour it. The Monte Carlo's figure is sensitive to errors in that share.", "The magnons are from linear spin-wave theory without anisotropy. The higher magnons would be broadened by the electrons' spin flips. The model holds these small moments at a fixed size, so its magnons may be far off.", "The remaining notes are on the crystal's structure and ground state.", "Another structure of this formula, one built by analogy with a form of Rh₂ZnAl, in space group Fm-3m, lies 6 meV per atom below the crystal.", "In its magnetic order, a distortion strains the crystal by up to 2.6%, which is averaged out in the structure that is given."]}, "run_times": {"this_property": ["r²SCAN single point (8 atoms, 192 k-points, spin-polarised, light settings): 10 s on 4 vCPUs (Intel Xeon).", "r²SCAN single point with exchange couplings (8 atoms, 10×10×10 k-mesh, spin-polarised): 36 min on 16 vCPUs (Intel Xeon).", "UppASD, classical Heisenberg Monte Carlo temperature scan with the model's ground state and spin waves (4 spins and 952 couplings per cell, supercells of some thousands of spins): 26 s on 16 vCPUs (AMD EPYC).", "Together these used 9.7 vCPU-hours."]}}